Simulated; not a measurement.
{"formula": "Li2InSn", "space_group": "Pmmn", "property": "Bader charges", "method": {"name": "r²SCAN, with Bader's analysis of the density", "program": "our DFT code", "known_error": "In our tests on over 100 crystals, our DFT code's and VASP's mean charges of an element differed by 0.01 e in the median, and by about 0.3 e at most, in perchlorates, where our DFT code's match a calculation with all the electrons."}, "notes": ["A Bader charge is not an oxidation state: in a salt it's usually smaller, and in an alloy it also counts how the atoms share the space.", "Our own script averages the atoms' charges, and gives any maximum of the density on a bond between two like atoms of a non-metal or metalloid to those atoms.", "Electrons between the atoms, as in an electride, count as an atom's unless the density has a maximum there.", "The values leave out spin–orbit coupling."], "structure": {"origin_choice": 2, "cell": {"a": 4.787, "b": 6.561, "c": 5.084}, "sites": [["Li", "4e", 0.25, 0.0009, 0.1777], ["In", "2a", 0.25, 0.25, 0.6825], ["Sn", "2b", 0.25, 0.75, 0.6953]], "relaxed_in": "r²SCAN", "starting_structure": "a calculated one from the Open Quantum Materials Database"}, "values": {"mean_charges_e": {"Li": 0.86, "In": -0.56, "Sn": -1.17}, "mean_basin_volumes_Å3": {"Li": 3.9, "In": 32.9, "Sn": 39.3}}, "ground_state": {"method": "r²SCAN", "program": "our DFT code", "energy_above_hull_meV_per_atom": 9, "magnetic_order": "none"}, "run_times": {"this_property": ["Our DFT code, r²SCAN single point with Bader charges (8 atoms, 560 k-points): 12 s on 4 vCPUs (AMD EPYC)."]}}